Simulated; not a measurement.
{"formula": "KS2", "space_group": "I-42d", "property": "spin–orbit splittings at the band edges", "method": {"name": "r²SCAN with spin–orbit coupling", "program": "dft", "known_error": "In our tests on 11 semiconductors with no atom heavier than tellurium, r²SCAN's split-off energies were typically 5% under the measured ones (in Carrier and Wei, arXiv:cond-mat/0403409), while its gaps are usually too narrow, and its spin splittings have had only one test against measurement (Sakano et al., arXiv:1205.3005)."}, "notes": ["The bands, and so the gap, were made self-consistent with spin–orbit coupling, with no atom moved.", "Coordinates of k are in the reciprocal axes of the conventional cell.", "The remaining notes are on the crystal's structure and ground state.", "The gap in r²SCAN+rVV10 is typically 20 to 30% too narrow, by our tests."], "values": {"r²SCAN_gap_without_the_coupling_eV": 2.31, "r²SCAN_gap_with_the_coupling_eV": 2.3, "valence_top_at": "near k = (0, 0, 0.67)", "conduction_bottom_at": "near k = (0.17, 0.17, 0)", "valence_spin_splitting_meV": 0, "conduction_spin_splitting_meV": 3}, "structure": {"cell": {"a": 10.36, "c": 12.43}, "sites": [["K", "8c", 0, 0, 0.1685], ["K", "8d", 0.2943, 0.25, 0.125], ["S", "16e", 0.0543, 0.2456, 0.2974], ["S", "16e", 0.1113, 0.6516, 0.6406]], "relaxed_in": "r²SCAN+rVV10", "starting_structure": "a guess, made by putting other elements into another crystal's structure, and relaxing or resizing it with learned potentials"}, "ground_state": {"method": "r²SCAN+rVV10", "program": "dft", "energy_above_hull_meV_per_atom": 9, "magnetic_order": "none"}, "notes_on_the_results": {"notes": ["Without the coupling, neither edge is a threefold level that lies clear of the other bands, so no split-off energy is given.", "Spins at the valence edge: the band's two branches lie within 1 meV of each other. The edge lies 0.169 Å⁻¹ from the zone-boundary point k = (0, 0, 1), where time reversal makes them meet, and 55 meV higher than the band there. That is more than the splitting, so the edge has been moved by something else, and no linear coefficient describes it.", "Spins at the conduction edge: the band's two branches lie 2.5 meV apart. The edge lies 0.143 Å⁻¹ from Γ, where time reversal makes them meet, and 6.4 meV lower than the band there. That is more than the splitting, so the edge has been moved by something else, and no linear coefficient describes it."]}, "run_times": {"this_property": ["r²SCAN single point, 2 runs (24 atoms): 26 s (16 k-points) and 67 s (75 k-points) on 4 vCPUs (Intel Xeon).", "r²SCAN single point with band energies, 2 runs (24 atoms, 16 k-points): 10 s (bands at 27 k-points) and 16 s (bands at 20 k-points) on 16 vCPUs.", "r²SCAN+SOC single point with band energies (24 atoms, 16 k-points, with a search for the band edges over many further k-points): 93 s on 16 vCPUs (Intel Xeon).", "Together these used 38 vCPU-minutes."]}}